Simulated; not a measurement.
{"formula": "V0.75Nb1.25O5", "space_group": "C2/c", "property": "random alloy", "of": {"alloy": "(V1-xNbx)2O5", "x": 0.625}, "method": {"name": "r²SCAN on a special quasirandom cell of 112 atoms, at 0 K and without the entropy of mixing; the gap is HSE06's without spin–orbit coupling, self-consistent on one k-point, plus what a dense mesh adds in the end members, and with degenerate band edges averaged", "program": "The DFT code, and icet 4.0 for the arrangement", "known_error": "In our tests on 25 oxides of early transition metals to which it gave 2 to 4 eV, HSE06 missed the measured gap, mostly an edge of absorption, by 0.4 eV on average, and was usually too wide; in 15 alloys, mostly of tetrahedral semiconductors, its bowing was 0.2 eV off on average."}, "notes": ["A point with no name holds a band edge of an end member, and in the alloy may lie on a valley's slope.", "The formation energy is relative to bcc Nb, bcc V and O₂ molecules.", "Coordinates of k are in the reciprocal axes of the conventional cell."], "structure": {"cell": {"a": 12.443, "b": 4.805, "c": 5.508, "beta": 104.24}, "sites": [[{"V": 0.375, "Nb": 0.625}, "8f", 0.1404, 0.2412, 0.2456], ["O", "4e", 0, 0.1087, 0.25], ["O", "8f", 0.1096, 0.4432, 0.9768], ["O", "8f", 0.2049, 0.0683, 0.6313]], "relaxed_in": "r²SCAN", "starting_structure": "one between the relaxed V2O5 and Nb2O5, both begun in the structure of V2O5, which is a calculated one from the Materials Project"}, "values": {"band_gap_eV": 3.19, "band_gap_with_spin_orbit_eV": 3.19, "gap_type": "indirect", "valence_top_at": "near k = (0.33, 0.02, −0.11)", "conduction_bottom_at": "near k = (0.75, 0, −0.37)", "least_direct_gap_eV": 3.45, "gaps_to_the_conduction_edge_at_other_points_eV": {"near k = (0.9, 0, −0.2)": 3.32, "zone-boundary point k = (1, 0, 0)": 3.35, "near k = (0, 0.55, 0)": 3.52, "zone-boundary point k = (0.5, 0.5, 0)": 3.53, "near k = (0.1, 0.45, 0.04)": 3.53}, "bowing_at_this_x_eV": 1.49, "end_members_gaps_in_this_structure_eV": {"V2O5": 2.64, "Nb2O5": 4.07}, "mixing_energy_meV_per_atom": 13.3, "interaction_parameter_eV_per_shared_site": 0.198, "formation_energy_eV_per_atom": -2.703, "density_g_per_cm3": 4.88, "volume_Å3_per_atom": 11.4, "volume_above_vegards_law_percent": 0.5}, "ground_state": {"method": "r²SCAN", "program": "dft", "energy_above_hull_meV_per_atom": 58}, "notes_on_the_results": {"notes": ["Among measured and predicted phases the hull is of NbVO5 (Pnma) and Nb2O5 (C2/c), and lies 45 meV per atom below the end members in this structure, from which the mixing energy is taken.", "The structure is the supercell's average, in V2O5's symmetry, and the atoms lie up to 0.17 Å from its sites. A learned potential took the relaxation's first steps, and DFT finished it."]}, "run_times": {"this_property": ["The learned potential PET-OMat, first guess at the structure, which DFT may not use (14 atoms): 9 s on 4 vCPUs (AMD EPYC).", "r²SCAN single point, 2 runs (14 atoms): 13 s (280 k-points) and 14 s (64 k-points, spin-polarised) on 4 vCPUs (AMD EPYC).", "r²SCAN relaxation (14 atoms, 64 k-points, 7 steps): 11 s on 4 vCPUs (AMD EPYC).", "r²SCAN single point with band energies (14 atoms, 64 k-points, bands at 149 k-points): 7 s on 16 vCPUs (AMD EPYC).", "r²SCAN single point with band energies, 2 runs (14 atoms, 64 k-points): 7 s (bands at 20 k-points) and 8 s (bands at 27 k-points) on 4 vCPUs (AMD EPYC).", "The learned potential PET-MAD, first guess at the structure, which DFT may not use (14 atoms): 10 s on 4 vCPUs (AMD EPYC).", "r²SCAN single point, 4 runs (14 atoms): from 10 s (64 k-points) to 16 s (240 k-points) on 4 vCPUs (AMD EPYC), summing to 49 s.", "r²SCAN relaxation, 2 runs: 7 s (14 atoms, 60 k-points, 6 steps) and 68 s (112 atoms, 2×2×2 k-mesh, 7 steps) on 16 vCPUs (AMD EPYC).", "r²SCAN single point with band energies, 2 runs: 7 s (14 atoms, 60 k-points, bands at 135 k-points) and 58 s (112 atoms, 1 k-point, bands at 11 k-points) on 16 vCPUs (AMD EPYC).", "r²SCAN single point with band energies, 4 runs (14 atoms): from 7 s (8 k-points, bands at 8 k-points) to 10 s (60 k-points, bands at 42 k-points) on 4 vCPUs (AMD EPYC), summing to 33 s.", "The learned potential PET-MAD, relaxations of the shaken end members, with the choice of their supercell (112 atoms): 56 s on 4 vCPUs (AMD EPYC).", "HSE06 single point with band energies, 4 runs (14 atoms, bands at 8 k-points): from 15 s (36 k-points) to 24 s (8 k-points) on 16 vCPUs (AMD EPYC), summing to 71 s.", "icet and the learned potential PET-MAD, search for a special quasirandom structure, and its relaxation to start DFT from (112 atoms): 2.3 min on 4 vCPUs (AMD EPYC).", "r²SCAN+SOC single point with band energies, 2 runs (14 atoms, 8 k-points, bands at 8 k-points): 14 to 17 s each on 4 vCPUs (AMD EPYC).", "HSE06 single point with unfolded bands (112 atoms, 1 k-point, bands at 8 k-points): 41 min on 16 vCPUs (AMD EPYC).", "Together these used 12 vCPU-hours.", "Its runs, timed or not, include those on its pure end members."]}}